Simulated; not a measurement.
{"formula": "AgCrZrS4", "space_group": "P2/m", "property": "refractive index and optical absorption", "method": {"name": "r²SCAN by independent particles, moved to HSE06's gap, without excitons, local fields, phonons or spin–orbit coupling", "program": "dft", "known_error": "We have no test on magnets, and in our tests on 54 other crystals with direct gaps over 1.2 eV, it missed the refractive index measured below the gap by 3% on average."}, "notes": ["In a magnet one shift for all transitions is crude, and those within an ion's own shell, which colour many such crystals, are missing.", "HSE06 can open a false gap in a magnetic chalcogenide, pnictide or intermetallic compound of V, Cr, Fe, Co or Ni that is really a metal, or make a real gap far too wide: in one of our tests three times the measured one.", "The onsets share the error of HSE06's gap. In our tests on 44 magnetic insulators of 3d metals, HSE06 missed the measured gap, mostly an edge of absorption, by 0.7 eV on average, and was usually too wide.", "The remaining notes are on the crystal's structure and ground state.", "r²SCAN can choose the wrong magnetic order, or give one to a crystal that really has none."], "caution": "Some of these results are doubtful; see the notes after them.", "structure": {"cell": {"a": 6.176, "b": 3.613, "c": 6.457, "beta": 91.18}, "sites": [["Ag", "1a", 0, 0, 0], ["Cr", "1c", 0, 0, 0.5], ["Zr", "1h", 0.5, 0.5, 0.5], ["S", "2m", 0.319, 0, 0.2775], ["S", "2n", 0.1568, 0.5, 0.7141]], "relaxed_in": "r²SCAN", "starting_structure": "a calculated one from the Materials Project"}, "values": {"refractive_index_at_long_wavelengths": 3.04, "electronic_permittivity": 9.22, "refractive_index_at_589_nm": 3.68, "refractive_index_at_589_nm_by_polarisation": {"at 19° from c": 3.55, "at 18° from a": 3.68, "along b": 3.85}, "birefringence_at_long_wavelengths": 0.271, "birefringence_at_589_nm": 0.301, "abbe_number": null, "onset_of_direct_absorption_at_1_per_μm_eV": 1.41, "onset_above_band_gap_eV": 0.06, "onset_of_direct_absorption_at_10_per_μm_eV": 2.1, "direct_absorption_at_589_nm_per_μm": 10, "efficiency_of_an_ideal_solar_cell_0.5_μm_thick_by_direct_absorption_percent": 31.2}, "ground_state": {"method": "r²SCAN", "program": "dft", "energy_above_hull_meV_per_atom": 28, "magnetic_order": "antiferromagnetic"}, "notes_on_the_results": {"notes": ["Every transition is moved up by 0.49 eV, which makes the least direct gap 1.36 eV, as in HSE06. That is also its band gap.", "The transition across r²SCAN's least direct gap is weak: its Kane energy 2|p|²/m is 0.91 eV, as a mean over polarisations. That is summed over the 2 transitions within about 0.03 eV of the lowest. The first transition at that point whose mean Kane energy is 1 eV or more lies 0.88 eV higher.", "Some polarisation reaches 1 per μm at 1.36 eV, and at 2.02 eV all of them do, a spread of 0.66 eV. The first polarisation lies at 42° from a and the last at 42° from a, 84° apart.", "Up to 8 eV, the mean ε₂, smoothed by 0.1 eV, has a peak of 9.0 at 2.8 eV.", "Light of 589 nm lies above the direct gap, so the index there is the real part of a complex one, which we haven't tested and which can change fast with the wavelength. The mean index rises by 0.1042 from 656 to 486 nm, for an Abbe number of 25.8, which doesn't count, since the crystal absorbs at or near those wavelengths.", "Sunlight (AM1.5G) offers 34.5 mA/cm² above the band gap of 1.36 eV, of which a film 500 nm thick on a mirror, with no reflection at its front, absorbs 32.0. With only the radiative loss of a perfect absorber with that gap, a film's efficiency would be 31.2%.", "The remaining notes are on the crystal's structure and ground state.", "Another structure of this formula, one from the Materials Project in space group Imma, lies 23 meV per atom below the crystal.", "Without a U, the gap in r²SCAN of a compound with moments on an open d shell can be several times too narrow."]}, "run_times": {"this_property": ["HSE06 single point with band energies (14 atoms, 30 k-points, bands at 7 k-points, spin-polarised): 45 s on 16 vCPUs (AMD EPYC).", "PBEsol+U single point (14 atoms, 8 k-points, spin-polarised): 11 s on 4 vCPUs (AMD EPYC).", "HSE06 single point (14 atoms, 30 k-points, spin-polarised): 36 s on 16 vCPUs (AMD EPYC).", "r²SCAN single point with independent-particle optics (14 atoms, 120 k-points, 30-point k-mesh for the optics, 145 bands, k·p interpolation between the k-points, spin-polarised): 43 s on 16 vCPUs (AMD EPYC).", "r²SCAN single point with independent-particle optics (14 atoms, 120 k-points, 1 k-point for the optics, 41 empty bands, spin-polarised): 24 s on 16 vCPUs (AMD EPYC).", "Together these used 40 vCPU-minutes."]}}